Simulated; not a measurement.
{"formula": "Hf2Ta2Ir", "space_group": "I4/mmm", "property": "Bader charges", "method": {"name": "r²SCAN, with Bader's analysis of the density", "program": "our DFT code", "known_error": "In our tests on over 100 crystals, our DFT code's and VASP's mean charges of an element differed by 0.01 e in the median, and by about 0.3 e at most, in perchlorates, where our DFT code's match a calculation with all the electrons."}, "notes": ["A Bader charge is not an oxidation state: in a salt it's usually smaller, and in an alloy it also counts how the atoms share the space.", "Our own script averages the atoms' charges, and gives any maximum of the density on a bond between two like atoms of a non-metal or metalloid to those atoms.", "Electrons between the atoms, as in an electride, count as an atom's unless the density has a maximum there.", "The values leave out spin–orbit coupling."], "values": {"mean_charges_e": {"Hf": 1.3, "Ta": -0.34, "Ir": -1.93}, "mean_basin_volumes_Å3": {"Hf": 14.2, "Ta": 19.7, "Ir": 23.9}}, "structure": {"cell": {"a": 3.319, "c": 16.663}, "sites": [["Hf", "4e", 0, 0, 0.4037], ["Ta", "4e", 0, 0, 0.2044], ["Ir", "2a", 0, 0, 0]], "relaxed_in": "r²SCAN", "starting_structure": "a calculated one from the Alexandria database"}, "ground_state": {"method": "r²SCAN", "program": "our DFT code", "energy_above_hull_meV_per_atom": 81, "magnetic_order": "none"}, "run_times": {"this_property": ["Our DFT code, r²SCAN single point with Bader charges (5 atoms, 1,125 k-points): 21 s on 4 vCPUs (AMD EPYC)."]}}